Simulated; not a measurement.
{"formula": "Ag3TcI2Cl6", "space_group": "C2/m", "property": "Bader charges", "method": {"name": "r²SCAN+rVV10, with Bader's analysis of the density", "program": "our DFT code", "known_error": "In our tests on over 100 crystals, our DFT code's and VASP's mean charges of an element differed by 0.01 e in the median, and by about 0.3 e at most, in perchlorates, where our DFT code's match a calculation with all the electrons."}, "notes": ["A Bader charge is not an oxidation state: in a salt it's usually smaller, and in an alloy it also counts how the atoms share the space.", "Our own script averages the atoms' charges, and gives any maximum of the density on a bond between two like atoms of a non-metal or metalloid to those atoms.", "Electrons between the atoms, as in an electride, count as an atom's unless the density has a maximum there.", "The values leave out spin–orbit coupling.", "The remaining notes are on the crystal's structure and ground state.", "Without a U, r²SCAN+rVV10 can turn an insulating oxide or halide with moments into a metal.", "r²SCAN+rVV10 can give a metal moments that are too large, or that the real one lacks, and can choose the wrong order."], "caution": "The crystal's structure or ground state is in some doubt; see the notes after the results.", "values": {"mean_charges_e": {"Ag": 0.56, "Tc": 1.69, "I": -0.18, "Cl": -0.5}, "mean_basin_volumes_Å3": {"Ag": 19.8, "Tc": 12.4, "I": 38.6, "Cl": 26.0}}, "structure": {"cell": {"a": 14.141, "b": 7.359, "c": 5.866, "beta": 90.99}, "sites": [["Ag", "2a", 0, 0, 0], ["Ag", "4f", 0.25, 0.25, 0.5], ["Tc", "2d", 0, 0.5, 0.5], ["I", "4i", 0.1852, 0, 0.1849], ["Cl", "4i", 0.3691, 0, 0.7391], ["Cl", "8j", 0.0743, 0.2713, 0.7216]], "relaxed_in": "r²SCAN+rVV10", "starting_structure": "a calculated one from the Alexandria database"}, "ground_state": {"method": "r²SCAN+rVV10", "program": "our DFT code", "energy_above_hull_meV_per_atom": 24, "magnetic_order": "ferromagnetic", "kind_of_order_is_decided_in_this_method": false}, "notes_on_the_results": {"notes": ["The remaining notes are on the crystal's structure and ground state.", "The magnetic order is undecided, since the lowest states are too close to rank with confidence.", "The ground state's Fermi level lies about 0.5 eV below a gap of about 0.4 eV, with 1 hole between them for every 12 atoms."]}, "run_times": {"this_property": ["Our DFT code, r²SCAN+rVV10 single point with Bader charges (12 atoms, 480 k-points, spin-polarised): 1.9 min on 16 vCPUs (Intel Xeon)."]}}